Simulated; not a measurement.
{"formula": "SrAuAl4", "space_group": "Cmcm", "property": "optical response and colour of a metal", "method": {"name": "r²SCAN", "program": "dft", "known_error": "In our tests on 21 metals, its reflectance near 633 nm missed the measured one by 4 percentage points in the median, but by 19 to 28 in copper, TiN and AuAl₂, and in an earlier test by 38 in VN."}, "notes": ["The spectrum is that of independent particles, without local fields or spin–orbit coupling. The free electrons' damping isn't calculated, but taken as 0.1 eV. The transitions between bands are smeared by 0.1 eV, and their lifetimes, which would smooth peaks and dips, are left out.", "A reflectance is a flat surface's at normal incidence, and the colour is that of its mirror reflection in daylight. They and ε are means over polarisations. The film is free-standing and has that mean ε, and the sunlight is AM1.5G. The sphere is far smaller than the wavelength, and a value for a range is a mean over photon energy. The dip is the lowest clear local minimum from 390 to 750 nm, and its place is only rough.", "The lowest plasmon is taken as the first energy at which ε₁ rises through zero with an ε₂ under 2, or under 5 if that zero is sharp. The strongest peak of energy loss can lie far higher. Over 8 eV ε₁ often grazes zero, so the plasmon can be many eV wide, and another zero could have counted. Its energy hasn't been tested against measurement."], "values": {"unscreened_plasma_energy_of_free_electrons_eV": 4.76, "least_unscreened_plasma_energy_over_polarisations_eV": 3.41, "polarisation_of_plasmon_and_onset": "along a", "lowest_plasmon_eV": 13.51, "interband_onset_eV": null, "reflectance_percent": {"450 nm": 63, "550 nm": 61, "633 nm": 61, "650 nm": 61}, "permittivity_at_633_nm": {"ε1": -3.4, "ε2": 28}, "dip_in_reflectance": {"wavelength_nm": 520, "reflectance_percent": 60}, "interband_ε2": {"0.5 eV": 72, "0.75 eV": 47, "1 eV": 33, "1.25 eV": 29, "1.5 eV": 27, "2 eV": 27, "3 eV": 16, "5 eV": 4.9}, "plasmonic_quality_−ε1/ε2_at_633_nm": 0.12, "colour_CIELAB": {"L*": 82, "a*": 2, "b*": -1, "C*": 2}, "sunlight_absorbed_by_an_opaque_piece_percent": 35, "daylight_through_a_10_nm_film_percent": 18, "width_of_hyperbolic_range_eV": 0.0, "absorption_of_a_small_sphere_in_water_um2_per_um3": {"400 to 700 nm": 12, "700 to 1350 nm": 4.6}, "mean_interband_ε2_from_800_to_2500_nm": 40}, "structure": {"cell": {"a": 4.337, "b": 16.07, "c": 6.975}, "sites": [["Sr", "4c", 0, 0.3793, 0.25], ["Au", "4c", 0, 0.7245, 0.25], ["Al", "4a", 0, 0, 0], ["Al", "4c", 0, 0.5682, 0.25], ["Al", "8f", 0, 0.1806, 0.0557]], "relaxed_in": "r²SCAN", "starting_structure": "a calculated one from the Alexandria database"}, "ground_state": {"method": "r²SCAN", "program": "dft", "energy_above_hull_meV_per_atom": 99, "magnetic_order": "none"}, "notes_on_the_results": {"notes": ["The free electrons' plasma energy is 4.76 eV (5.6 along a, 3.4 along b and 5.0 along c). The plasmon is given for light polarised along a, where the crystal conducts best. With the transitions between bands, the lowest plasmon lies at 13.51 eV, where that polarisation's ε₁ rises through zero and ε₂, with the free electrons' part, is 0.53.", "For light polarised along a, the ε₂ of the transitions between bands is already over 1 at 0.3 eV, the lowest energy that is looked at, so no onset is given. A clear window, in which it stays under 1 just above the plasmon, is looked for only where the plasmon lies under 5 eV.", "The absorption of a small sphere of it in water has no strong, clear peak between 0.5 and 5 eV, but rises to 92 μm² per μm³ by 5 eV. The sphere's plasmon needs ε₁ near −3.5 and a small ε₂.", "From 0.98 eV to 1.91 eV, ε₁ is negative for one polarisation and positive for another, and that is the widest of several such stretches. But to count as hyperbolic it has to be larger in size than ε₂ in both, and no such range is 0.05 eV wide. Within that stretch it comes nearest at 1.60 eV, where ε is −11 + 23i along a, 6.6 + 32i along b and −0.67 + 25i along c."]}, "run_times": {"this_property": ["r²SCAN single point with independent-particle optics (12 atoms, 320 k-points, 80-point k-mesh for the optics, 122 bands, k·p interpolation between the k-points): 75 s on 4 vCPUs (AMD EPYC)."]}}